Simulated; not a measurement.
{"film": "Al3Sc", "face": "Al₃Sc(111)", "precursor": "Sc(MeCp)3", "co_reactants": ["AlI3", "H2"], "abbreviations": {"MeCpH": "1-methylcyclopentadiene, C6H8", "MeCp": "methylcyclopentadienyl, C6H7"}, "about": "A calculated cycle of thermal atomic layer deposition (ALD), in growth on one face of the film itself, so it says nothing of nucleation on another material. Its values are calculated, and use a measurement only where they say so. The precursor and the process may never have been tried, and volatility wasn't calculated. * marks an adsorbed species, (g) a gas and (s) a solid. Formulas show which atoms are joined, and no multiple bonds.", "caveat": "In rev-vdW-DF2's tests of this slab with Cl, CO and an adatom, a finer k-mesh than the energies' moved an energy of adsorption by up to 0.03 eV (2.3%), a wider cell (where the site was the same) by 0.04 eV (2.8%), and more held layers by 0.11 eV (7.6%), where the percentages are of those energies' mean size.", "series": ["Thermal ALD on Al₃Sc(111) with AlI3 and then H2, in which the metal's precursor changes", "Thermal ALD on Al₃Sc(111) from Sc(MeCp)3, in which the co-reactant changes", "Thermal ALD from Sc(MeCp)3 and AlI3 and then H2, in which the film or its face changes"], "conditions": "Sc(MeCp)3 at 10 Pa for 2 s, then AlI3 at 100 Pa for 10 s, then H2 at 100 Pa for 10 s, each followed by 5 s in vacuum. Single AlI3 units are in equilibrium with larger molecules, which are taken to land as such units with no barrier.", "method": {"slab": "The slab was cut from the crystal at rev-vdW-DF2's lattice (a = 4.094 Å), and is 7.3 Å thick, with its lowest 50% of atoms held and Al and Sc outermost. In rev-vdW-DF2 it had the lowest surface energy of 9 endings of 5 low-index faces that aren't polar, each in its smallest cell, at chemical potentials midway between those of the film's equilibria with its two neighbouring solids.", "dft": "Plane-wave PAW DFT in our DFT code. Each adsorbed fragment and each step was calculated alone on a slab about 11 to 14 Å wide. Learned potentials proposed poses and paths, and rev-vdW-DF2 gave the structures and the adsorbates' harmonic vibrations. r²SCAN+rVV10, optB88-vdW and RPBE are single points on those. optB88-vdW is close kin to rev-vdW-DF2, so their agreement shows little. RPBE has no dispersion, and can leave a molecule unbound on those structures, which acts as a false barrier to its landing, so its kinetics means little for bulky precursors.", "network": "The steps were listed by rule: the loss of each ligand, the scissions of small fragments, chosen transfers of H and of ligands, and the ways to volatile products. A step outside that list may be faster. A metal complex or silane that any of our cycles doses is taken only in the pose in which it lands, even where a step makes it on the face. Some have a form that is lower by 0.2 to about 2 eV, so such a step can be far too slow. A larger ligand breaks down only by the one or two routes that a rough search with the learned potential PET-MAD found easiest, and takes H in one order. That choice matters: for one Ru precursor, adding other cycles' carbon fragments cut the growth 7 to 600 times, and the precursor's own deposition thousands of times. The co-reactant by itself runs on all this cycle's steps, which depend on the precursor's ligands, so its own deposit, and whether growth counts as self-limited, can differ greatly between cycles on one face.", "rates": "Harmonic transition-state theory, on the adsorbates' own modes less a saddle's lowest, with those under 50 cm⁻¹ raised to that, and ideal gases with their full entropy. There's no tunnelling, and equivalent paths count once. Diffusion and a molecule's landing in its adsorbed state are assumed to have no barrier. An atom joins or leaves a solid, with no barrier, as a bare adatom. On a flat face a lone one usually lies well above the solid, so the last ligand may leave more easily at a real step or island. A metal atom can also do so with one of the face's O, as at a kink, and in a further run with one halogen. Either can give etching, which may or may not be real. Where DFT's layers of a compound film's own elements, or of Al or Zn, gather into islands, atoms also pass straight between those and the solids, which can speed etching as well as growth, though a step's values are a lone adatom's. Other atoms first have to leave theirs.", "simulation": "Our own mean-field rate equations, with 15 sites a nm² and nothing fitted to measurements, ran from the clean face for up to 100 cycles. Residues can go on building up for thousands, so even a growth that isn't marked as still changing may later fall, or stop. By-products never return, one with a metal, Si or B but no C or H leaves no faster than its vapour pressure in that functional allows (where it isn't also a reactant, and the calculated solids and 100 Pa of O2 can make it up; RPBE's is often many powers of ten above the others', and can give false etching), and the face keeps its structure. In a cycle, residues stay on top and block the face, and a solid that their chemical potentials favour is only noted. The precursor was also run by itself, on the steps that all its cycles on this face share, and once more with its metal's carbides, nitrides, oxides and phosphides free to grow and one atomic layer of the film within reach. Any carbon of its own can also become graphite, with no barrier, in a third such run, and in no other. In those three its own O, and its N except on a nitride, are crowded as its other fragments are. No other solid has a surface of its own, so the model can miss the growth of an oxide that ends a real window. The cycles ended sooner only where they repeated exactly, or were very slow to integrate. Any others are marked as still changing if their deposit varied by over 5% plus 0.005 atoms a nm² in the last 30, unless they swing. A swing's mean can depend on the time steps. The metal and each calculated compound of the film's two elements can grow, with no barrier to nucleation or to mixing, though a bare metal atom reaches a compound only through its pure solid, and one atomic layer of the earlier film can react in each cycle, or in the whole of a reactant's run by itself. Many windows rest on that depth. Bare foreign adatoms that are under 1e-20 a site name no solid, unless the face also holds islands of them, or bare carbon chains.", "crowding": "A fragment's binding weakens as in DFT's layers of it, or of one with the same two or more atoms other than H, and steeply beyond the densest, which a small cell can make too sharp for a large ligand. Any other, and NH3, is raised by the layer's spreading pressure times its van der Waals footprint, and if it's volatile by at most its binding. Any attraction in DFT's layers is left out, unless single atoms gather into islands. A gas with a calculated vapour pressure counts as volatile above 1e-4 Pa, a sharp switch that can itself start or stop the growth. Only this cycle's own layers lend their curves, so another cycle on this face may crowd the same fragment differently. A molecule that may lie on top of the layer takes almost no room, so one that evaporates slowly can pile up past a layer. A metal complex's saddle is raised as its reactants are, and any other by the mean of its two sides. There are no hydrogen bonds between unlike species, so NH3 and H2O are hindered too much. In 5678 of our rev-vdW-DF2 calculations of a fragment or a saddle in a layer of another, made after this rule was chosen, the mean rise was 0.52 eV, and 0.80 eV by this rule, whose mean error was 0.50 eV (77% of the rises' mean size). 40% of those layers were of O, CO, Cl or F, and 75% on pure metals. A full layer can jam, since a step's products need their whole size in it, which can give a false lack of growth. Growth can be very sensitive to those sizes: making one residue 7% smaller cut one cycle's a hundredfold, and giving fragments that differ only in H their own sizes, in place of one, moved some onsets by over 200 K, in several functionals alike. The model also assumes that H crowds only H, that bare metal atoms crowd only each other, that a co-reactant's own O, N, halogen, Si, B, Al or Zn species crowd only each other (but for O beside a halide or oxide precursor), and that all the rest crowd each other. In DFT's layers those groups do crowd each other. The assumption stands in for a real layer's defects and for reactions on top of it, so the groups' amounts can add up to more than a real face holds. One further run has a single group. Where a layer was calculated in two cells, and its lone fragment binds more strongly in the wider one than in the narrower, that gain is left out, as is any smaller repulsion."}, "checks_against_measurements": ["This model missed our pass mark against published processes (70% of each outcome right, and temperatures within 50 K, better than guessing their median and 75% in order). So did an earlier version, whose cases guided its changes. It ran at its own doses, on flat faces, and is fitted to no case, but wasn't built blind to any. Growth counted, self-limited or not, at any temperature that the paper tried, unless one foreign solid stayed favoured. The figures are rev-vdW-DF2's. Its new cases are too few for a pass. Of 6 processes that grew the metal, it grew it in 3, but all of those are just old cases with one more dose. In 6 that grew an oxide or a nitride, it grew no metal, but nothing else either. For 7 precursors, its temperatures of decomposition were a mean 219 K from the published ones (42% of the absolute temperature; +162 K with its sign), or 120 K (23%; +40 K) if their carbon can become graphite, against 85 K for guessing their median. Many of the published ones are only upper bounds, and one is disputed. On the old cases, which are no test of the changes, it grew the metal in 19 of the 24 that did (RPBE in 4, and rev-vdW-DF2 in 2 if every adsorbate crowds every other), and wrongly in 3 of the 11 that didn't. It was off by 78 K (16%; +58 K) in 18 lowest reported temperatures of growth, against 47 K for guessing, and by 267 K (50%; +255 K) in 8 of decomposition, or 126 K (24%; +37 K) with graphite, against 86 K. Temperatures outside 50 to 650 °C count as those ends, and without graphite 9 of the 15 precursors didn't decompose below 650 °C. Most of the processes that grew the metal burn the ligands of Ru, Rh or Ir, and none confirms the model's growth from a chloride, or of a silicide or an aluminide.", "Against the tabulated enthalpies of 26 whole reactions of 12 precursors (halides, carbonyls and RuO₄), for each molecule of precursor, the mean absolute error was 1.57 eV (47% of the mean size) in rev-vdW-DF2, 1.59 (47%) in r²SCAN+rVV10, 1.94 (57%) in optB88-vdW and 1.76 (52%) in RPBE. Every one was too far uphill in every method, so the methods' spread doesn't show this error. VASP repeated three of them in all but RPBE, and was a further 0.05 to 0.36 eV uphill (2% to 13% of the error). In rev-vdW-DF2, 93 differences between them of over 0.3 eV (5.1 on average) were 15% off, and 95% had the right sign. So rev-vdW-DF2 missed our pass mark (0.5 eV and 15%). For 3 that burn two precursors' ligands, the mean absolute error was 5.53 eV (8.9% of the mean size) in rev-vdW-DF2, 4.46 (7.1%) in r²SCAN+rVV10, 5.67 (9.1%) in optB88-vdW and 4.88 (7.8%) in RPBE. So rev-vdW-DF2 missed our pass mark (the same).", "Against 15 barriers of small molecules on Ru, Rh, Ir and NiAl, derived from measurements (three are those of functionals that match molecular beams, one of them RPBE), the mean absolute error was 0.41 eV (46% of the mean size) in rev-vdW-DF2, 0.50 (55%) in r²SCAN+rVV10, 0.35 (39%) in optB88-vdW and 0.16 (18%) in RPBE. On average rev-vdW-DF2 put the 7 from the gas 0.56 eV (77%) too low, the 5 splittings on the surface 0.29 eV (31%) too low and the 3 recombinations 0.28 eV (22%) too high. In rev-vdW-DF2, 29 differences between them of over 0.2 eV (0.87 on average) were 58% off, and 86% had the right sign. So rev-vdW-DF2 missed our pass mark (0.2 eV and 25%, with differences under 50% off and 85% right in sign). RPBE met it. Trends between faces are barely tested. No measured case had a halogen, a precursor or a large ligand, or was on Mo or a silicide.", "Against 9 binding energies of H, O and small molecules on Ru, Rh and Ir, derived from measurements, the mean absolute error was 0.33 eV (29% of the mean size) in rev-vdW-DF2, 0.49 (43%) in r²SCAN+rVV10, 0.33 (29%) in optB88-vdW and 0.29 (25%) in RPBE. In rev-vdW-DF2, all of them were too strong. RPBE's error is mostly that of NH₃ and two alkanes, which it binds too weakly or not at all. In rev-vdW-DF2, 7 differences between them of over 0.2 eV (0.61 on average) were 25% off, and 100% had the right sign. So rev-vdW-DF2 missed our pass mark (0.2 eV and 25%, with differences under 50% off and 85% right in sign). Trends between faces are barely tested. No measured case had a halogen, a precursor or a large ligand, or was on Mo or a compound."], "this_network": {"fragments": 67, "steps": {"with a saddle": 81, "with no saddle on their lowest proposed path": 3, "with an estimated top": 4, "dropped, since a fragment of theirs falls apart by itself": 1}, "layers": 10}, "how_steps_are_given": "Each functional's list is the reaction energy and the barrier (electronic, in eV), and log10 of the rate constant per second at 200, 300 and 400 °C. All are for the bare face, and count from reactants that lie apart, so crowding changes them. A rate is the constant times each reactant's coverage, and a landing's is for one site at its dose's pressure. The bonds and the prefactor are rev-vdW-DF2's, and the prefactor goes with the electronic barrier at 300 °C. The lists of fastest steps rank only scissions, chosen transfers and desorption, and not additions or most other reverse steps, which may be faster.", "cycle": {"simulation": "rev-vdW-DF2's at 400 °C", "outcome": "etching, with solid C favoured; a dose converts or removes nearly all of the main solid within reach, so the amounts may depend on that assumed depth", "route": "A closed route for one unit of film, which doesn't run at any useful rate. It's pieced together from the commonest steps in any of that simulation's cycles, with a preference for taking up a co-reactant and for ordinary by-products.", "net": {"reaction": "Sc(MeCp)3(g) + 3/2 [AlI3]2(g) + 3 H2(g) → Al3Sc(s) + 3 cyclo[C(CH2)CHCHCHCH](g) + 9 HI(g)", "electronic energy, and free energy at 200, 300 and 400 °C with each gas at 1 bar, in eV": {"rev-vdW-DF2": [15.06, 9.69, 8.74, 7.8], "r²SCAN+rVV10": [16.32, 10.95, 10.0, 9.05], "optB88-vdW": [15.78, 10.41, 9.46, 8.52], "RPBE": [13.31, 7.93, 6.98, 6.04]}, "agreement": "The functionals agree on the sign at 300 °C, where they differ by up to 3.02 eV, or 34% of its mean size.", "by_other_methods": {"about": "Enthalpy at 298 K, partly from measurement. The gases and the solid's free atoms are in each method, in Gaussians, with rev-vdW-DF2's vibrations. The atoms condense by their elements' measured enthalpies of sublimation (CRC Handbook, 2000), and a compound forms from its elements in rev-vdW-DF2. It has no spin–orbit coupling, whose lowering of a heavy atom would put deposition further downhill. No rate or simulation uses it. Against the tabulated enthalpies of 12 reductions of gaseous halides and oxides by H₂, the mean absolute error was 0.46 eV (20% of the mean size) in ωB97M-V, 0.55 (23%) in ωB97M(2) and 0.35 (15%) in CCSD(T). So ωB97M-V missed our pass mark (0.5 eV and 15%). On the 26 reactions by which the slabs' methods were checked, the mean absolute error was 0.72 eV (21% of the mean size) in ωB97M-V, 0.85 (25%) in ωB97M(2) and 0.32 (9.4%) in CCSD(T). On the 3 that burn ligands, the mean absolute error was 1.68 eV (2.7% of the mean size) in ωB97M-V, 1.68 (2.7%) in ωB97M(2) and 0.32 (2.1%) in CCSD(T) (on the 1 that gave a value). No scored case had Rh or Ir.", "enthalpy_at_25_°C_eV": {"CCSD(T)": 15.48, "ωB97M-V": 15.36, "ωB97M(2)": 15.69}}}, "doses": [{"dose": "Sc(MeCp)3", "sum": "Sc(MeCp)3(g) → Sc(cyclo[C(CH2)CHCHCHCH])* + 2 cyclo[C(CH2)CHCHCHCH](g) + 3/2 H2(g)", "steps": [{"step": "Sc(MeCp)3(g) → Sc(MeCp)3*", "rev-vdW-DF2": [-1.63, 0.0, 3.7, 3.6, 3.6], "r²SCAN+rVV10": [-1.64, 0.0, 3.7, 3.6, 3.6], "optB88-vdW": [-1.71, 0.0, 3.7, 3.6, 3.6], "RPBE": [-0.14, 0.0, -1.6, -1.6, -1.7]}, {"step": "Sc(MeCp)3* → Sc(MeCp)2* + (MeCp)*", "note": "Its top isn't a converged saddle, but is held where a learned potential's was.", "rev-vdW-DF2": [-0.78, 4.6, 6.0, 7.0], "r²SCAN+rVV10": [-0.76, 0.86, 3.9, 5.4, 6.4], "optB88-vdW": [-0.67, 0.84, 4.1, 5.6, 6.6], "RPBE": [-0.15, 1.33, -1.2, 1.2, 2.9], "log10_prefactor": 12.9}, {"step": "Sc(MeCp)2* → Sc(MeCp)* + (MeCp)*", "note": "Its top is the highest of several saddles.", "rev-vdW-DF2": [-0.1, 0.54, 7.4, 8.4, 9.2], "r²SCAN+rVV10": [-0.1, 0.64, 6.4, 7.6, 8.4], "optB88-vdW": [-0.07, 0.54, 7.5, 8.5, 9.2], "RPBE": [-0.3, 0.35, 9.4, 10.1, 10.6], "bonds_at_the_saddle": "Sc–C 4.23 Å", "log10_prefactor": 13.2}, {"step": "Sc(MeCp)* → Sc(cyclo[C(CH2)CHCHCHCH])* + H*", "rev-vdW-DF2": [0.21, 1.0, 3.6, 5.2, 6.4], "r²SCAN+rVV10": [0.19, 1.09, 2.7, 4.5, 5.7], "optB88-vdW": [0.23, 1.03, 3.3, 4.9, 6.1], "RPBE": [0.54, 1.14, 2.1, 4.0, 5.3], "bonds_at_the_saddle": "C–H 1.75 Å", "log10_prefactor": 14.0}, {"step": "(MeCp)* → cyclo[C(CH2)CHCHCHCH]* + H*", "times": "2", "rev-vdW-DF2": [0.07, 1.32, 0.5, 2.6, 4.2], "r²SCAN+rVV10": [0.02, 1.33, 0.4, 2.5, 4.1], "optB88-vdW": [0.08, 1.35, 0.2, 2.4, 3.9], "RPBE": [0.29, 1.45, -1.0, 1.4, 3.2], "bonds_at_the_saddle": "C–H 1.65 Å", "log10_prefactor": 14.2}, {"step": "cyclo[C(CH2)CHCHCHCH]* → cyclo[C(CH2)CHCHCHCH](g)", "times": "2", "rev-vdW-DF2": [2.49, 2.49, -7.9, -3.4, -0.3], "r²SCAN+rVV10": [2.62, 2.62, -9.3, -4.6, -1.3], "optB88-vdW": [2.45, 2.45, -7.4, -3.0, 0.0], "RPBE": [1.2, 1.2, 5.8, 7.9, 9.3], "log10_prefactor": 18.5}, {"step": "2 H* → H2*", "times": "3/2", "note": "Its top is the highest of several saddles.", "rev-vdW-DF2": [0.59, 1.05, 2.3, 4.3, 5.6], "r²SCAN+rVV10": [0.71, 1.14, 1.3, 3.5, 4.9], "optB88-vdW": [0.6, 1.1, 1.8, 3.8, 5.2], "RPBE": [0.52, 1.03, 2.5, 4.4, 5.8], "bonds_at_the_saddle": "H–H 1.01 Å", "log10_prefactor": 13.5}, {"step": "H2* → H2(g)", "times": "3/2", "rev-vdW-DF2": [0.28, 0.28, 11.8, 12.1, 12.3], "r²SCAN+rVV10": [0.3, 0.3, 11.5, 11.9, 12.2], "optB88-vdW": [0.27, 0.27, 11.9, 12.2, 12.4], "RPBE": [0.09, 0.09, 13.0, 13.1, 13.1], "log10_prefactor": 14.6}]}, {"dose": "AlI3", "sum": "Sc(cyclo[C(CH2)CHCHCHCH])* + 3/2 [AlI3]2(g) → Al3Sc(s) + cyclo[C(CH2)CHCHCHCH](g) + 9 I*", "steps": [{"step": "Sc(cyclo[C(CH2)CHCHCHCH])* → Sc* + cyclo[C(CH2)CHCHCHCH]*", "note": "Its top is the highest of several saddles.", "rev-vdW-DF2": [1.16, 1.93, -7.4, -3.8, -1.3], "r²SCAN+rVV10": [1.39, 2.31, -11.5, -7.2, -4.2], "optB88-vdW": [1.19, 1.94, -7.6, -4.0, -1.4], "RPBE": [1.44, 2.21, -10.5, -6.3, -3.4], "bonds_at_the_saddle": "Sc–C 4.13 Å", "log10_prefactor": 13.1}, {"step": "cyclo[C(CH2)CHCHCHCH]* → cyclo[C(CH2)CHCHCHCH](g)", "values": "as above"}, {"step": "[AlI3]2(g) → 2 AlI3*", "times": "3/2", "rev-vdW-DF2": [-4.04, 0.0, 3.1, 1.4, 0.2], "r²SCAN+rVV10": [-3.93, 0.0, 4.0, 2.5, 1.1], "optB88-vdW": [-4.05, 0.0, 3.4, 1.7, 0.4], "RPBE": [-1.91, 0.0, -0.9, -1.9, -2.6]}, {"step": "AlI3* → AlI2* + I*", "times": "3", "rev-vdW-DF2": [-0.07, 0.19, 10.4, 10.7, 11.0], "r²SCAN+rVV10": [-0.09, 0.18, 10.4, 10.8, 11.0], "optB88-vdW": [-0.05, 0.2, 10.3, 10.6, 10.9], "RPBE": [-0.08, 0.14, 10.9, 11.1, 11.3], "bonds_at_the_saddle": "Al–I 3.14 Å", "log10_prefactor": 12.4}, {"step": "AlI2* → AlI* + I*", "times": "3", "rev-vdW-DF2": [-0.18, 0.08, 11.6, 11.7, 11.8], "r²SCAN+rVV10": [-0.33, 0.04, 12.0, 12.1, 12.1], "optB88-vdW": [-0.16, 0.09, 11.5, 11.7, 11.8], "RPBE": [-0.38, 0.0, 13.0, 13.0, 12.9], "bonds_at_the_saddle": "Al–I 3.06 Å", "log10_prefactor": 12.4}, {"step": "AlI* → Al* + I*", "times": "3", "rev-vdW-DF2": [-0.26, 0.03, 12.3, 12.3, 12.3], "r²SCAN+rVV10": [-0.19, 0.21, 10.3, 10.7, 11.0], "optB88-vdW": [-0.24, 0.02, 12.4, 12.4, 12.4], "RPBE": [0.08, 0.33, 9.0, 9.6, 10.0], "bonds_at_the_saddle": "Al–I 3.23 Å", "log10_prefactor": 12.5}, {"step": "Sc* → Sc(s)", "reaction_energy_eV": {"rev-vdW-DF2": -0.43, "r²SCAN+rVV10": -0.4, "optB88-vdW": -0.45, "RPBE": -0.41}}, {"step": "1/3 Sc(s) + Al* → 1/3 Al3Sc(s)", "times": "3", "reaction_energy_eV": {"rev-vdW-DF2": -0.69, "r²SCAN+rVV10": -0.7, "optB88-vdW": -0.63, "RPBE": -0.69}}]}, {"dose": "H2", "sum": "9/2 H2(g) + 9 I* → 9 HI(g)", "steps": [{"step": "H2(g) → H2*", "times": "9/2", "rev-vdW-DF2": [-0.28, 0.0, 5.8, 5.7, 5.7], "r²SCAN+rVV10": [-0.3, 0.0, 5.8, 5.7, 5.7], "optB88-vdW": [-0.27, 0.0, 5.8, 5.7, 5.7], "RPBE": [-0.09, 0.0, 4.9, 5.0, 5.1]}, {"step": "H2* → 2 H*", "times": "9/2", "note": "Its top is the highest of several saddles.", "rev-vdW-DF2": [-0.59, 0.46, 8.2, 8.9, 9.3], "r²SCAN+rVV10": [-0.71, 0.43, 8.6, 9.2, 9.6], "optB88-vdW": [-0.6, 0.5, 7.8, 8.5, 9.1], "RPBE": [-0.52, 0.52, 7.7, 8.4, 8.9], "bonds_at_the_saddle": "H–H 1.01 Å", "log10_prefactor": 12.9}, {"step": "H* + I* → HI*", "times": "9", "rev-vdW-DF2": [1.83, 1.94, -6.6, -3.0, -0.5], "r²SCAN+rVV10": [1.99, 2.08, -8.1, -4.2, -1.5], "optB88-vdW": [1.85, 1.96, -6.9, -3.2, -0.6], "RPBE": [1.68, 1.77, -4.9, -1.6, 0.8], "bonds_at_the_saddle": "I–H 1.65 Å", "log10_prefactor": 14.0}, {"step": "HI* → HI(g)", "times": "9", "rev-vdW-DF2": [0.53, 0.53, 9.3, 10.1, 10.7], "r²SCAN+rVV10": [0.53, 0.53, 9.4, 10.2, 10.8], "optB88-vdW": [0.56, 0.56, 9.0, 9.9, 10.5], "RPBE": [0.1, 0.1, 13.0, 13.1, 13.1], "log10_prefactor": 14.8}]}]}, "competing_reactions": {"fastest_steps_of_each_reactant_and_ligand": {"Sc(MeCp)3*": [{"step": "Sc(MeCp)3* → Sc(MeCp)2* + (MeCp)*", "values": "as above"}, {"step": "Sc(MeCp)3* → Sc(MeCp)3(g)", "rev-vdW-DF2": [1.63, 1.63, 2.3, 5.2, 7.2], "r²SCAN+rVV10": [1.64, 1.64, 2.2, 5.1, 7.1], "optB88-vdW": [1.71, 1.71, 1.5, 4.5, 6.7], "RPBE": [0.14, 0.14, 13.0, 13.1, 13.1], "log10_prefactor": 19.5}, {"step": "Sc(MeCp)3* → Sc(cyclo[C(CH2)CHCHCHCH])(MeCp)2* + H*", "rev-vdW-DF2": [-0.34, 1.21, 2.1, 4.1, 5.5], "r²SCAN+rVV10": [-0.32, 1.26, 1.5, 3.6, 5.0], "optB88-vdW": [-0.29, 1.23, 1.9, 3.9, 5.3], "RPBE": [0.68, 1.27, 1.4, 3.5, 5.0], "bonds_at_the_saddle": "C–H 1.68 Å", "log10_prefactor": 14.7}], "AlI3*": [{"step": "AlI3* → AlI2* + I*", "values": "as above"}, {"step": "AlI3* → AlI3(g)", "rev-vdW-DF2": [2.52, 2.52, -9.4, -4.9, -1.7], "r²SCAN+rVV10": [2.53, 2.53, -9.5, -5.0, -1.8], "optB88-vdW": [2.54, 2.54, -9.6, -5.0, -1.9], "RPBE": [1.27, 1.27, 4.0, 6.1, 7.6], "log10_prefactor": 17.3}], "H2*": [{"step": "H2* → H2(g)", "values": "as above"}, {"step": "H2* → 2 H*", "values": "as above"}], "(MeCp)*": [{"step": "(MeCp)* → cyclo[C(CH2)CHCHCHCH]* + H*", "values": "as above"}]}, "the_precursor_alone": {"about": "One dose and purge of the precursor on the clean face at 400 °C, in rev-vdW-DF2's simulation.", "gases_given_off_less_taken_up_per_nm2": {"H2(g)": 5.8, "Sc(MeCp)3(g)": -0.82, "cyclo[C(CH2)CHCHCHCH](g)": 0.33}, "left_on_each_nm2": {"C2*": 3.8, "C*": 1.7, "Sc(cyclo[C(CH2)CHCHCHCH])*": 0.57, "Al*": 0.16}, "one_of_its_routes": "Sc(MeCp)3(g) → Sc(cyclo[C(CH2)CHCHCHCH])* + 2 cyclo[C(CH2)CHCHCHCH](g) + 3/2 H2(g)", "steps": [{"step": "Sc(MeCp)3(g) → Sc(MeCp)3*", "values": "as above"}, {"step": "Sc(MeCp)3* → Sc(MeCp)2* + (MeCp)*", "values": "as above"}, {"step": "Sc(MeCp)2* → Sc(MeCp)* + (MeCp)*", "values": "as above"}, {"step": "Sc(MeCp)* → Sc(cyclo[C(CH2)CHCHCHCH])* + H*", "values": "as above"}, {"step": "(MeCp)* → cyclo[C(CH2)CHCHCHCH]* + H*", "times": "2", "values": "as above"}, {"step": "cyclo[C(CH2)CHCHCHCH]* → cyclo[C(CH2)CHCHCHCH](g)", "times": "2", "values": "as above"}, {"step": "2 H* → H2*", "times": "3/2", "values": "as above"}, {"step": "H2* → H2(g)", "times": "3/2", "values": "as above"}]}, "by_thermodynamics": {"about": "Each reactant's most favourable overall reaction by itself or with the film, whatever its rate, among the calculated solids and this network's gases, by rev-vdW-DF2's free energy at 300 °C.", "Sc(MeCp)3": {"reaction": "8 Al3Sc(s) + Sc(MeCp)3(g) → 6 Al4C3(s) + 9 ScH2(s) + 3/2 H2(g)", "electronic energy, and free energy at 200, 300 and 400 °C with each gas at 1 bar, in eV": {"rev-vdW-DF2": [-10.09, -10.74, -10.38, -10.03], "r²SCAN+rVV10": [-12.29, -12.94, -12.57, -12.22], "optB88-vdW": [-13.68, -14.34, -13.97, -13.62], "RPBE": [-1.08, -1.73, -1.36, -1.01]}, "agreement": "The functionals agree on the sign at 300 °C, where they differ by up to 12.61 eV, or 132% of its mean size."}, "AlI3": {"reaction": "Al3Sc(s) + AlI3(g) → ScI3(s) + 4 Al(s)", "electronic energy, and free energy at 200, 300 and 400 °C with each gas at 1 bar, in eV": {"rev-vdW-DF2": [-1.68, -0.82, -0.65, -0.49], "r²SCAN+rVV10": [-2.0, -1.14, -0.98, -0.82], "optB88-vdW": [-1.82, -0.96, -0.63], "RPBE": [-0.49, 0.37, 0.53, 0.69]}}, "H2": "none"}, "decomposition_in_the_gas": {"method": "Single points in Gaussian bases in our DFT code, on PBE0-D3(BJ) structures, for the single steps that a search with the learned potential OrbMol-v2 found likeliest. Saddles have transition-state theory's rates, and bonds that break without one a ceiling, from rejoining at every collision. The rates are for 10 Pa of the vapour in 100 Pa of N2, and are forward ones alone, so less is lost where the products rejoin. Surfaces, chains and routes of several steps aren't counted, and can be far faster. Against 5 measured rates of silanes' and aluminium alkyls' eliminations at high pressure, the rates were off by a mean factor of 18.1 in ωB97M-V, 19.8 in PBE0-D3(BJ) and 86.0 in r²SCAN-D4. As free-energy barriers, in ωB97M-V, 8 differences between them of over 0.2 eV (0.68 on average) were 29% off, and 100% had the right sign. So ωB97M-V missed our pass mark (tenfold, with differences under 50% off and 85% right in sign). No transition metal's rate was checked, nor the slowing at low pressure. These rates aren't in the simulation.", "Sc(MeCp)3": {"fastest_at_400_°C": "Sc(MeCp)3 → Sc(MeCp)2 + MeCp", "doubts": ["The total lacks Sc(MeCp)3 → ScH(MeCp)2 + cyclo[C(CH2)CHCHCHCH], which has no rate but may be faster."], "log10 of a ceiling on the calculated channels' forward rate per second at 200, 300 and 400 °C": {"ωB97M-V": [-8.9, -5.0, -1.7], "PBE0-D3(BJ)": [-5.7, -2.4, -0.1], "r²SCAN-D4": [-4.4, -1.4, 0.8], "ωB97M(2)": [-8.0, -4.4, -1.8], "CCSD(T)": [-7.2, -3.8, -1.3]}}, "AlI3": {"fastest_at_400_°C": "AlI3 → AlI2 + I", "log10 of a ceiling on the calculated channels' forward rate per second at 200, 300 and 400 °C": {"ωB97M-V": [-21.0, -15.3, -11.3], "PBE0-D3(BJ)": [-20.9, -15.2, -11.2], "r²SCAN-D4": [-20.4, -14.8, -10.9], "ωB97M(2)": [-22.0, -16.1, -12.0], "CCSD(T)": [-21.9, -16.1, -12.0]}, "notes_on_the_results": {"doubts": ["The splitting of Al2I6 isn't counted as decomposition. In ωB97M-V, 14.1% of the formula units in 10 Pa are single AlI3 at 100 °C, and 100% at 400 °C. The total lacks their reactions with each other, and the oligomers' own channels."]}}, "H2": {"fastest_at_400_°C": "H2 → 2 H", "log10 of a ceiling on the calculated channels' forward rate per second at 200, 300 and 400 °C": {"ωB97M-V": [-39.8, -31.6, -25.8], "PBE0-D3(BJ)": [-38.0, -30.1, -24.5], "r²SCAN-D4": [-39.4, -31.3, -25.6], "ωB97M(2)": [-39.8, -31.6, -25.8], "CCSD(T)": [-40.2, -31.9, -26.1]}}}}, "simulated_growth": {"about": "Simulated every 25 °C. Growth is the metal's atoms a nm² in the last cycle, and counts from 0.15. It's unlimited, as in chemical vapour deposition, if it's over 30 or if a dose of the precursor by itself still deposits over a quarter as much after 200 to 1,900 s of it, on the shared steps, which lack any traps or routes that this cycle's add. That deposit may then still be changing, by tenfold or more. What one reactant deposits otherwise is named at about that share, and etching is a net loss of the metal. Such rates assume an endless supply of gas. Self-limited growth needn't be saturated, since the cycle may clear the residues that stop a reactant by itself. A window is where growth is self-limited, the metal's share of the deposit is within 9 at.% of the film's, the precursor doesn't go on depositing with its residues, and no foreign solid is named. One is named only if it's favoured at the end of every dose (in unlimited growth, of the precursor's), among the elements and the incomplete set of compounds, nearly all binary, that were calculated. The face also has to hold over one atom a nm² of each of its foreign elements, even if only in whole ligands, so a solid may be favoured within a window too. Of several, the one that gains most for each of its atoms is named, though another may be more stable. All four functionals put every checked deposition from a halide, a carbonyl or RuO4 too far uphill, by about half of its enthalpy's mean size, so a lack of growth, or etching, may be false even where they agree.", "doubt": "Any metal from the precursor by itself grows at this compound face's rates, though it would soon cover the face, so such growth may be false. As the precursor lands, a ligand already lets go of much of its hold on the metal, so its binding includes that, and its first barriers aren't those of the whole molecule. Whether a search finds such a form is partly chance, and can make similar precursors' binding differ by over 2 eV. The precursor's carbon has no sink in the model's main runs, so any that stays shuts the face, and limits the growth by assumption. A lack of deposition by the precursor alone, or a window's upper end, is therefore no sign that it's stable. In the other limit, if its carbon can also become graphite with no barrier, which may be too easy, the precursor alone first goes on depositing at 375 °C in rev-vdW-DF2. Only bare C atoms and chains become graphite, so any other fragments can jam the face, and delay that by over 100 K. ScI3 leaves as fast as its vapour pressure in the model allows at 250 to 300 °C in rev-vdW-DF2; 300 to 375 °C in optB88-vdW. That rate is an upper bound, and the pressure can be several powers of ten off, so any etching, onset or end of growth there is unsure. In rev-vdW-DF2 at 325 to 400 °C a dose converts or removes nearly all of the main solid in the one layer within reach, so with a deeper reach it might go on.", "rev-vdW-DF2": {"outcomes": {"50 to 150 °C": "no growth of Al3Sc, with solid ScI3 favoured", "175 to 250 °C": "no growth of Al3Sc, with solid C favoured", "275 to 300 °C": "etching, with solid C favoured", "325 to 650 °C": "etching, with solid C favoured; a dose converts or removes nearly all of the main solid within reach, so the amounts may depend on that assumed depth"}, "°C": [100, 150, 200, 250, 300, 350, 400], "Sc in a cycle": [0, 0, -0.0068, -0.045, -1.3, -3.8, -3.8], "Al in a cycle": [0, 0, -0.02, -0.14, -4.0, -11, -11], "Sc from the precursor alone, with no sink for its carbon": [0, 0, 0, 0, 0, 0.012, 0.015], "Sc from the precursor alone, if its residues can form solids, and its carbon graphite, with no barrier": [0, 0, 0, 0, 0, 0.064, 0.83], "still_changing_in_the_last_cycle": "225 °C", "C left in broken ligands by its first dose": [1.8, 11, 13, 16, 17, 16, 13], "at_250_°C_where_the_cycles_give_no_growth": {"left_on_each_nm2": {"ScI3*": 2.2, "Sc(cyclo[C(CH2)CHCHCHCH])*": 1.6, "cyclo[CCCHCHCH]*": 1.1, "Al*": 0.28}}}, "r²SCAN+rVV10": {"outcomes": {"50 to 150 °C": "no growth of Al3Sc, with solid ScI3 favoured", "175 °C": "no growth of Al3Sc, with solid Al4C3 favoured", "200 to 350 °C": "no growth of Al3Sc, with solid C favoured", "375 to 425 °C": "etching, with solid C favoured", "450 to 650 °C": "etching, with solid C favoured; a dose converts or removes nearly all of the main solid within reach, so the amounts may depend on that assumed depth"}, "°C": [100, 150, 200, 250, 300, 350, 400], "Sc in a cycle": [0, 0, 0, 0, -0.006, -0.044, -0.57], "Al in a cycle": [0, 0, 0, -0.008, -0.018, -0.13, -1.7], "Sc from the precursor alone, with no sink for its carbon": [0, 0, 0, 0, 0, 0, 0], "Sc from the precursor alone, if its residues can form solids, and its carbon graphite, with no barrier": [0, 0, 0, 0, 0, 0, 0], "C left in broken ligands by its first dose": [1.2, 5.5, 12, 15, 17, 16, 13], "at_350_°C_where_the_cycles_give_no_growth": {"left_on_each_nm2": {"Al*": 5.8, "I*": 3.3, "Sc(cyclo[C(CH2)CHCHCHCH])*": 2.6, "C*": 0.12}}}, "optB88-vdW": {"outcomes": {"50 to 150 °C": "no growth of Al3Sc, with solid ScI3 favoured", "175 to 200 °C": "no growth of Al3Sc, with solid C favoured", "225 °C": "no growth of Al3Sc, with solid Sc2C3 favoured", "250 to 300 °C": "no growth of Al3Sc, with solid Sc4C3 favoured", "325 °C": "etching, with solid Sc4C3 favoured", "350 °C": "etching, with solid Sc2C3 favoured; a dose converts or removes nearly all of the main solid within reach, so the amounts may depend on that assumed depth", "375 to 400 °C": "etching, with solid C favoured; a dose converts or removes nearly all of the main solid within reach, so the amounts may depend on that assumed depth", "425 to 650 °C": "etching, with solid C favoured; a dose converts or removes nearly all of the main solid within reach, so the amounts may depend on that assumed depth; the precursor by itself deposits more if its residues can form Sc2C3"}, "°C": [100, 150, 200, 250, 300, 350, 400], "Sc in a cycle": [0, -0.0053, 0, 0, -0.042, -1.7, -3.8], "Al in a cycle": [0, -0.016, -0.013, -0.016, -0.15, -5.1, -11], "Sc from the precursor alone, with no sink for its carbon": [0, 0, 0, 0, 0, 0.014, 0.023], "the same if its residues can form solids": [0, 0, 0, 0, 0, 0.026, 0.12], "Sc from the precursor alone, if its residues can form solids, and its carbon graphite, with no barrier": [0, 0, 0, 0, 0, 0.046, 0.63], "still_changing_in_the_last_cycle": "200 to 225 °C", "where_the_film_loses_almost_only_Al,_which_can't_last": "250 °C", "C left in broken ligands by its first dose": [1.7, 9.8, 13, 14, 15, 15, 12], "at_300_°C_where_the_cycles_give_no_growth": {"left_on_each_nm2": {"ScI3*": 2.2, "Sc(cyclo[C(CH2)CHCHCHCH])*": 1.6, "C2*": 0.99, "C*": 0.84}}}, "RPBE": {"outcomes": {"50 °C": "no growth of Al3Sc, with solid ScH2 favoured", "75 to 200 °C": "no growth of Al3Sc", "225 to 250 °C": "etching", "275 to 650 °C": "etching; a dose converts or removes nearly all of the main solid within reach, so the amounts may depend on that assumed depth"}, "°C": [100, 150, 200, 250, 300, 350, 400], "Sc in a cycle": [-0.038, 0, -0.063, -1.4, -3.8, -3.8, -3.8], "Al in a cycle": [-0.12, -0.011, -0.19, -4.2, -11, -11, -11], "Sc from the precursor alone, with no sink for its carbon": [0, 0, 0, 0, 0, 0, 0], "Sc from the precursor alone, if its residues can form solids, and its carbon graphite, with no barrier": [0, 0, 0, 0, 0, 0, 0], "still_changing_in_the_last_cycle": "50 °C", "C left in broken ligands by its first dose": [0, 0, 0, 0, 0, 0, 0], "at_200_°C_where_the_cycles_give_no_growth": {"left_on_each_nm2": {"I*": 1.7, "Al*": 0.56}}}, "rev-vdW-DF2, if every adsorbate crowds every other": {"50 to 150 °C": "no growth of Al3Sc, with solid ScI3 favoured", "175 °C": "no growth of Al3Sc, with solid Sc4C3 favoured", "200 °C": "no growth of Al3Sc, with solid Sc2C3 favoured", "225 to 275 °C": "no growth of Al3Sc, with solid C favoured", "300 to 325 °C": "etching, with solid C favoured", "350 to 375 °C": "etching, with solid C favoured; a dose converts or removes nearly all of the main solid within reach, so the amounts may depend on that assumed depth", "400 to 650 °C": "etching, with solid C favoured; a dose converts or removes nearly all of the main solid within reach, so the amounts may depend on that assumed depth; the precursor by itself deposits more if its residues can form Sc2C3"}, "rev-vdW-DF2, if a metal atom can join or leave the film with one halogen, as at a kink": {"50 to 125 °C": "no growth of Al3Sc, with solid ScI3 favoured", "150 °C": "no growth of Al3Sc, with solid Al4C3 favoured", "175 to 250 °C": "no growth of Al3Sc, with solid C favoured", "275 to 300 °C": "etching, with solid C favoured", "325 to 650 °C": "etching, with solid C favoured; a dose converts or removes nearly all of the main solid within reach, so the amounts may depend on that assumed depth"}}, "one_simulated_cycle": {"about": "Cycle 25 of rev-vdW-DF2's simulation at 400 °C, on each nm². Only the largest amounts are given.", "doses": [{"dose": "Sc(MeCp)3", "gases_given_off_less_taken_up": {"H2(g)": 0.22, "cyclo[C(CH2)CHCHCHCH](g)": 0.17, "Sc(MeCp)3(g)": -0.094, "Al(MeCp)(g)": 0.021, "AlI(g)": 0.016}, "left_after_its_purge": {"C2*": 4.0, "Al*": 3.3, "C*": 2.0, "ScI3*": 1.2, "I*": 0.3, "Sc(cyclo[C(CH2)CHCHCHCH])*": 0.087}, "change_in_solids": {"Al3Sc(s)": -1.1, "ScAl2(s)": 0.03}}, {"dose": "AlI3", "gases_given_off_less_taken_up": {"AlI(g)": 24, "AlI3(g)": -13, "ScI3(g)": 3.8, "I2(g)": 0.7, "I(g)": 0.097, "cyclo[C(CH2)CHCHCHCH](g)": 0.04, "H2(g)": 0.011}, "left_after_its_purge": {"I*": 6.2, "C2*": 4.0, "C*": 2.1}, "change_in_solids": {"Al3Sc(s)": -2.6, "ScAl2(s)": -0.03}}, {"dose": "H2", "gases_given_off_less_taken_up": {"HI(g)": 2.4, "H2(g)": -1.4, "C2H4(g)": 0.12, "CH4(g)": 0.012, "C2H2(g)": 0.0075, "cyclo[C(CH2)CHCHCHCH](g)": 0.006}, "left_after_its_purge": {"C2*": 3.8, "I*": 3.8, "C*": 2.3}, "change_in_solids": {}}]}, "simulated_window_up_to_400_°C": {"rev-vdW-DF2": "none", "r²SCAN+rVV10": "none", "optB88-vdW": "none", "RPBE": "none", "agreement": "No functional has one.", "rev-vdW-DF2, if every adsorbate crowds every other": "none", "rev-vdW-DF2, if a metal atom can join or leave the film with one halogen, as at a kink": "none"}}